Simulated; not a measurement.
{"formula": "SrIr2P2", "space_group": "P3_221", "property": "electric field gradients and quadrupole couplings", "method": {"name": "r²SCAN", "program": "dft", "known_error": "These runs use's own PAW data, which differ from the ground state's."}, "notes": ["The gradients are for atoms at rest. Vzz is the tensor's principal value of largest size. A coupling is the size of eQVzz/h, for the isotope's tabulated quadrupole moment Q (Stone, IAEA, INDC(NDS)-0833, 2021). A site's number counts its element's sites in the structure's order.", "Spin–orbit coupling is left out, which can move the gradients at and beside Ir. In our tests it moved some heavy elements' by next to nothing, and Bi's in Bi₂Se₃ by over half.", "The remaining notes are on the crystal's structure and ground state.", "The ground state's two gaps alone don't show whether spin–orbit coupling has inverted the bands.", "With spin–orbit coupling a gap in r²SCAN is usually too narrow, unless the bands are inverted, so it needn't be nearer the real one than the gap without."], "caution": "Some of these results are doubtful; see the notes after them.", "structure": {"cell": {"a": 6.73, "c": 7.109}, "sites": [["Sr", "3a", 0.3997, 0, "2/3"], ["Ir", "3a", 0.8706, 0, "2/3"], ["Ir", "3b", 0.4902, 0, "1/6"], ["P", "6c", 0.1233, 0.784, 0.0421]], "relaxed_in": "r²SCAN", "starting_structure": "a calculated one from the Materials Project"}, "values": {"sites": {"Sr": {"Vzz_1e21_V_per_m2": -3.12, "asymmetry": 0.95, "isotope": "87Sr", "quadrupole_coupling_size_MHz": 23.0, "highest_NQR_line_MHz": 3.53}, "Ir1": {"Vzz_1e21_V_per_m2": 17.4, "asymmetry": 0.56, "Vzz_axis": "at 31° to its shortest bond (to P)", "isotope": "191Ir", "quadrupole_coupling_size_MHz": 344, "highest_NQR_line_MHz": 181}, "Ir2": {"Vzz_1e21_V_per_m2": 17.0, "asymmetry": 0.83, "Vzz_axis": "at 45° to its shortest bond (to P)", "isotope": "191Ir", "quadrupole_coupling_size_MHz": 336, "highest_NQR_line_MHz": 186}, "P": {"Vzz_1e21_V_per_m2": -2.71, "asymmetry": 0.3}}}, "ground_state": {"method": "r²SCAN", "program": "dft", "energy_above_hull_meV_per_atom": 0, "magnetic_order": "none"}, "notes_on_the_results": {"notes": ["By Löwdin's projections in the DFT code, Ir1's d orbitals hold 8.04 electrons, and dxy + dx²−y² − (dxz + dyz)/2 − dz² is +0.22, with z along the axis of Vzz; Ir2's d orbitals hold 8.06 electrons, and dxy + dx²−y² − (dxz + dyz)/2 − dz² is −0.03, with z along the axis of Vzz. These counts move charge from anions to cations, so they compare only between sites with like neighbours, and to about 0.03 electron. A positive imbalance makes Vzz more positive, but uneven p orbitals, which aren't counted, often outweigh it.", "The gradient at Ir1 and Ir2 is less sure than the known error says.", "Where the asymmetry is near 1, Vzz's sign and axis say little.", "The remaining notes are on the crystal's structure and ground state.", "In r²SCAN, a gap as narrow as this crystal's is often half the real one, or less."]}, "run_times": {"this_property": ["r²SCAN single point with electric field gradients (15 atoms, 144 k-points): 23 s on 4 vCPUs (Intel Xeon).", "r²SCAN single point (15 atoms, 144 k-points): 23 s on 4 vCPUs (Intel Xeon).", "Together these used 3.1 vCPU-minutes."]}}